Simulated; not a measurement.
{"formula": "WMo2S6", "space_group": "P-6m2", "property": "infrared spectrum", "method": {"name": "r²SCAN+rVV10, from the harmonic vibrations at Γ and the Born charges, with the response to a field in r²SCAN", "program": "dft", "known_error": "In our tests of r²SCAN on 200 measured infrared and Raman lines of 41 crystals, half of the frequencies were within 1.6% and nine in ten within 7%, soft ones worst, but no intensity was compared with a measurement."}, "notes": ["By symmetry, the optical modes are 4A1′ + 4E″, seen in Raman spectra alone; 4A2″, seen in infrared spectra alone; and 4E′, seen in both Raman and infrared spectra.", "Only a few kinds of bond are examined in naming a mode's motion, so it may also stretch others.", "The lines are at their harmonic, transverse frequencies. Stability away from Γ wasn't calculated. Intensities are areas, averaged over directions and for a mole of the formula as it's written. A relative one has the largest as 100, and is null where symmetry forbids the line. Brackets give the direction of the field that is absorbed. Only the main shares of the kinetic energy are given.", "The values leave out spin–orbit coupling."], "caution": "Some of these results are doubtful; see the notes after them.", "values": {"infrared_active_lines": 8, "strongest_line_cm-1": 385, "its_intensity_km_per_mol": 76.5, "total_intensity_km_per_mol": 92.6, "highest_polar_longitudinal_frequency_cm-1": 472, "lines": [{"frequency_cm-1": 5, "symmetry": "E″", "relative_intensity": null, "raman_active": true, "kinetic_energy": "Mo 60%, S 40%"}, {"frequency_cm-1": 23, "symmetry": "E′ (⊥ c)", "relative_intensity": 0, "raman_active": true, "kinetic_energy": "W 42%, S 32%, Mo 26%"}, {"frequency_cm-1": 41, "symmetry": "A2″ (∥ c)", "relative_intensity": 0, "raman_active": false, "kinetic_energy": "W 42%, S 31%, Mo 26%"}, {"frequency_cm-1": 41, "symmetry": "A1′", "relative_intensity": null, "raman_active": true, "kinetic_energy": "Mo 61%, S 39%"}, {"frequency_cm-1": 285, "symmetry": "E″", "relative_intensity": null, "raman_active": true, "kinetic_energy": "S 100%", "motion": "stretches Mo–S"}, {"frequency_cm-1": 285, "symmetry": "E′ (⊥ c)", "relative_intensity": 0, "raman_active": true, "kinetic_energy": "S 100%", "motion": "stretches Mo–S"}, {"frequency_cm-1": 297, "symmetry": "E″", "relative_intensity": null, "raman_active": true, "kinetic_energy": "S 100%", "motion": "stretches W–S"}, {"frequency_cm-1": 356, "symmetry": "E′ (⊥ c)", "relative_intensity": 9, "raman_active": true, "kinetic_energy": "S 74%, W 26%", "motion": "stretches W–S"}, {"frequency_cm-1": 384, "symmetry": "E″", "relative_intensity": null, "raman_active": true, "kinetic_energy": "S 60%, Mo 40%", "motion": "stretches Mo–S"}, {"frequency_cm-1": 385, "symmetry": "E′ (⊥ c)", "relative_intensity": 100, "raman_active": true, "kinetic_energy": "S 60%, Mo 40%", "motion": "stretches Mo–S"}, {"frequency_cm-1": 411, "symmetry": "A2″ (∥ c)", "relative_intensity": 0, "raman_active": false, "kinetic_energy": "S 100%", "motion": "stretches Mo–S"}, {"frequency_cm-1": 413, "symmetry": "A1′", "relative_intensity": null, "raman_active": true, "kinetic_energy": "S 100%", "motion": "stretches Mo–S"}, {"frequency_cm-1": 424, "symmetry": "A1′", "relative_intensity": null, "raman_active": true, "kinetic_energy": "S 100%", "motion": "stretches W–S"}, {"frequency_cm-1": 440, "symmetry": "A2″ (∥ c)", "relative_intensity": 3, "raman_active": false, "kinetic_energy": "S 75%, W 25%", "motion": "stretches W–S"}, {"frequency_cm-1": 472, "symmetry": "A2″ (∥ c)", "relative_intensity": 9, "raman_active": false, "kinetic_energy": "S 60%, Mo 40%", "motion": "stretches Mo–S"}, {"frequency_cm-1": 473, "symmetry": "A1′", "relative_intensity": null, "raman_active": true, "kinetic_energy": "S 61%, Mo 39%", "motion": "stretches Mo–S"}]}, "structure": {"cell": {"a": 3.171, "c": 19.269}, "sites": [["W", "1a", 0, 0, 0], ["Mo", "2h", "1/3", "2/3", 0.3234], ["S", "2g", 0, 0, 0.2427], ["S", "2g", 0, 0, 0.4042], ["S", "2h", "1/3", "2/3", 0.0811]], "relaxed_in": "r²SCAN+rVV10", "starting_structure": "a calculated one from the Alexandria database"}, "ground_state": {"method": "r²SCAN+rVV10", "program": "dft", "energy_above_hull_meV_per_atom": 8, "magnetic_order": "none"}, "notes_on_the_results": {"notes": ["The Born charges, as means over directions and each element's atoms, are −0.38 for W, −0.70 for Mo and 0.30 for S. A line's dipole needn't follow from the mean Born charges, since their principal values run from −0.87 to −0.36 for Mo.", "The lowest vibration at Γ, at 5 cm⁻¹, is too near zero to tell whether the crystal would distort.", "In this method a strain lowers the structure's energy, so it is mechanically unstable, and these values are for it undistorted.", "The remaining notes are on the crystal's structure and ground state.", "At its size, the gap in r²SCAN+rVV10 is typically 20 to 40% too narrow, by our tests, and can be under half the real one."]}, "run_times": {"this_property": ["r²SCAN+rVV10 finite-difference Γ-point phonons with their ground state (9 atoms, 162 k-points): 26 s on 16 vCPUs (AMD EPYC).", "r²SCAN DFPT permittivity and Born charges with their ground state (9 atoms, 162 k-points, further k-points of its own for the field's response): 18 s on 16 vCPUs (AMD EPYC).", "Together these used 12 vCPU-minutes."]}}